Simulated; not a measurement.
{"formula": "Ba8PtAs2", "space_group": "C2/m", "property": "electric field gradients and quadrupole couplings", "method": {"name": "r²SCAN", "program": "dft", "known_error": "In our tests on 74 crystals, none a known magnet or with a U, 83 quadrupole couplings lay typically 10% from the measured ones, but small ones can be far off, and in four salts with nearly degenerate d orbitals Fe's Mössbauer splittings were mostly 1.6 to 3 times too large."}, "notes": ["The gradients are for atoms at rest. Vzz is the tensor's principal value of largest size. A coupling is the size of eQVzz/h, for the isotope's tabulated quadrupole moment Q (Stone, IAEA, INDC(NDS)-0833, 2021). A site's number counts its element's sites in the structure's order.", "Spin–orbit coupling is left out, which can move the gradients at and beside Pt. In our tests it moved some heavy elements' by next to nothing, and Bi's in Bi₂Se₃ by over half.", "The gradients are those of the magnetic state, whose order, uneven filling of the orbitals or slight distortion can give a site a gradient or an asymmetry that the structure's symmetry forbids. Where it makes a site's atoms differ, the largest is given. An NQR line leaves out the hyperfine field of that order, which would split it.", "The remaining notes are on the crystal's structure and ground state.", "r²SCAN can give a metal moments that are too large, or that the real one lacks, and can choose the wrong order."], "caution": "Some of these results are doubtful; see the notes after them.", "values": {"sites": {"Ba1": {"Vzz_1e21_V_per_m2": -14.5, "asymmetry": 0.07, "isotope": "137Ba", "quadrupole_coupling_size_MHz": 82.6, "highest_NQR_line_MHz": 41.3}, "Ba2": {"Vzz_1e21_V_per_m2": -9.09, "asymmetry": 0.78, "isotope": "137Ba", "quadrupole_coupling_size_MHz": 51.9, "highest_NQR_line_MHz": 28.4}, "Ba3": {"Vzz_1e21_V_per_m2": 10.8, "asymmetry": 0.57, "isotope": "137Ba", "quadrupole_coupling_size_MHz": 61.8, "highest_NQR_line_MHz": 32.5}, "Pt": {"Vzz_1e21_V_per_m2": null}, "As": {"Vzz_1e21_V_per_m2": -2.41, "asymmetry": 0.01, "Vzz_axis": "towards a neighbouring Ba", "isotope": "75As", "quadrupole_coupling_size_MHz": 18.1, "highest_NQR_line_MHz": 9.05}}}, "structure": {"cell": {"a": 13.892, "b": 9.972, "c": 8.122, "beta": 108.05}, "sites": [["Ba", "4i", 0.1344, 0, 0.7484], ["Ba", "4i", 0.4338, 0, 0.2611], ["Ba", "8j", 0.1495, 0.2091, 0.2447], ["Pt", "2a", 0, 0, 0], ["As", "4i", 0.3048, 0, 0.5323]], "relaxed_in": "r²SCAN", "starting_structure": "a calculated one from the Alexandria database"}, "ground_state": {"method": "r²SCAN", "program": "dft", "energy_above_hull_meV_per_atom": 77, "magnetic_order": "ferromagnetic", "kind_of_order_is_decided_in_this_method": false}, "notes_on_the_results": {"notes": ["In 10²¹ V/m², Vzz comes out as +8.95 (asymmetry 0.85) at Pt. That isn't given as a value, since it's what is left of large parts that cancel, on which our codes have disagreed.", "By Löwdin's projections, As's p orbital along the axis of Vzz holds 1.36 electrons, and the two across it 1.34 each on average. These counts move charge from anions to cations, so they compare only between sites with like neighbours, and to about 0.03 electron. In our tests an imbalance of under 0.2 electron followed the gradient poorly.", "At Ba1, Ba2 and Ba3, a coarser mesh of k-points may change the gradient by up to a quarter, or by 0.04 × 10²¹ V/m² where it is small.", "Where the asymmetry is near 1, Vzz's sign and axis say little."]}, "run_times": {"this_property": ["r²SCAN single point with electric field gradients (11 atoms, 384 k-points, spin-polarised): 6.7 min on 32 vCPUs (AMD EPYC).", "r²SCAN single point with electric field gradients (11 atoms, 175 k-points, spin-polarised): 75 s on 16 vCPUs (AMD EPYC).", "r²SCAN single point (11 atoms, 175 k-points, spin-polarised): 2.0 min on 16 vCPUs (Intel Xeon).", "Together these used 4.4 vCPU-hours."]}}